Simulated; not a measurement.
{"formula": "Ca4Ni3C5", "space_group": "C2/m", "property": "electron–phonon coupling and superconductivity", "method": {"name": "An attempt at harmonic phonons and their coupling to the electrons by linear response in r²SCAN, without spin–orbit coupling, and then at the isotropic Eliashberg equations, with an assumed μ* of 0.13, the conventional value (arXiv:cond-mat/9604124), which we take at the phonons' root mean square energy", "program": "dft", "known_error": "In our tests, several metals that have been made had an imaginary phonon in PBEsol, and of the 48 that didn't, three had one in r²SCAN."}, "notes": ["The DFT code relaxed the crystal again in r²SCAN, where its volume is the same. Linear response gave its harmonic phonons and their coupling to the electrons, on a mesh that stands for a supercell 11 Å wide. The electrons' smearing of 0.4 eV, with which the phonons were calculated, can hide a weak charge-density wave. For the sums over the Fermi surface, the phonons and their coupling were interpolated onto a much denser mesh."], "caution": "Some of these results are doubtful; see the notes after them.", "values": {"electron_phonon_coupling_lambda": null, "superconducting_temperature_K": null}, "structure": {"cell": {"a": 11.049, "b": 3.744, "c": 9.743, "beta": 112.56}, "sites": [["Ca", "4i", 0.1001, 0, 0.3983], ["Ca", "4i", 0.2555, 0, 0.8368], ["Ni", "2a", 0, 0, 0], ["Ni", "4i", 0.4589, 0, 0.163], ["C", "2b", 0, 0.5, 0], ["C", "4i", 0.3277, 0, 0.3888], ["C", "4i", 0.3983, 0, 0.3095]], "relaxed_in": "r²SCAN", "starting_structure": "a calculated one from the Materials Project"}, "ground_state": {"method": "r²SCAN", "program": "dft", "energy_above_hull_meV_per_atom": 0, "magnetic_order": "none"}, "notes_on_the_results": {"notes": ["No value is given. Its phonons are real at the calculated wavevectors but come out imaginary between them, as they do in a crystal that is nearly unstable, or on a mesh that is too coarse. One such is 5.2i meV, which may be a real instability or the interpolation's fault. There were 2 runs, in which the phonons' mesh, the k-points and the Fermi surface's mesh stood for supercells of the following widths. At 11, 34 and 90 Å, some phonons came out imaginary between the calculated wavevectors, and λ was 0.17. At 13, 39 and 105 Å, some phonons came out imaginary between the calculated wavevectors. No larger mesh was tried, by our limits on a calculation's memory and time. The last run that gave numbers is the one at 11, 34 and 90 Å.", "The run's numbers follow all the same. They may be far off.", "Coupling: λ = 0.17, with 0.23 states per eV per atom at r²SCAN's Fermi level. The density of states is averaged over much less than 0.1 eV, and a mean over that range differs from it. The phonons that couple have a logarithmic mean of 23.2 meV and a root mean square of 51.3 meV, so λ⟨ω²⟩ = 442 meV². That product goes inversely as the mass of the atoms that move, so it weighs light atoms most, and compares the strength of scattering only between crystals of like masses. The highest phonon is 207.8 meV.", "Phonons under 21.9 meV give half of λ. By wavevector, the 29% of the zone that couples most strongly gives half. The three lowest of the 36 branches give 20%. By the atoms that move, Ca gives 0.06, Ni gives 0.05 and C gives 0.05.", "Transition: the isotropic Eliashberg equations give none down to 0.1 K with an assumed repulsion of μ* = 0.13, or even 0.10.", "The coupling makes the electrons 1 + λ = 1.17 times as heavy, and with that their heat capacity over the temperature is γ = 7.71 mJ/(mol K²) per formula unit. The bands alone give a plasma energy of E = 1.6 eV and a Fermi speed of v = 0.26 × 10⁶ m/s, in the mean over directions. With no isotropic transition, no gap, penetration depth or coherence length is given.", "With an eighth of the points on the mesh for the Fermi surface, λ comes out within 1%. The full mesh's density of states is within 3% of the converged one. These numbers are from the run at 11, 34 and 90 Å. The phonons were calculated directly at none of the wavevectors that would double the primitive cell, so an instability there could be missed. The usual correction of the interpolated phonons, from a finer mesh of k-points, couldn't be had, so they are interpolated plainly, which can put λ a fifth or more off.", "The Fermi level lies on a narrow peak, where the density of states is 26% above its mean over about 0.2 eV either way. The smeared phonons don't feel that peak, and scattering would wash it out, so λ may be too high."]}, "run_times": {"this_property": ["r²SCAN single point (12 atoms, 48 k-points): 6 s on 4 vCPUs (Intel Xeon).", "r²SCAN single point (12 atoms, 540 k-points): 16 s on 16 vCPUs (Intel Xeon).", "r²SCAN relaxation (12 atoms, 200 k-points, 3 steps): 13 s on 16 vCPUs (Intel Xeon).", "r²SCAN DFPT electron–phonon coupling with its ground state, Boltzmann resistivity and Eliashberg equations (12 atoms, 243 k-points, 9-point q-mesh, 4,608-point fine k- and q-mesh): 70 min on 60 vCPUs (Intel Xeon).", "r²SCAN DFPT electron–phonon coupling with its ground state, Boltzmann resistivity and Eliashberg equations, completed despite an imaginary phonon (12 atoms, 405 k-points, 15-point q-mesh, 7,680-point fine k- and q-mesh): 4.4 h on 60 vCPUs (Intel Xeon).", "Together these used 336 vCPU-hours."]}}